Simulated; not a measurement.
{"material": "amorphous Al₆₈Y₂₅Si₇ oxide", "family": "silicate glasses and oxynitrides", "design": {"base": "Al", "second": "Si", "second_percent": 7, "third": "Y", "third_percent": 25, "fourth": null, "fourth_percent": 0, "nitrogen": 0}, "nominal_atomic_percent": {"Al": 26.82, "O": 60.55, "Si": 2.76, "Y": 9.86}, "method": "One cell of this glass, which learned potentials quenched from the melt and DFT then relaxed. One cell's values scatter about the glass's. Springs kept the hot anions from pairing. So fast a quench leaves more disorder than a real glass has, and the composition may really crystallise or unmix. VASP then calculated the cells in r²SCAN+rVV10 at one k-point, without spin. A cell counts as relaxed if no force is over 0.15 eV/Å. A learned potential proposes how the ions follow a strain or a field, and directions in which it slides are pinned. That can leave one cell's modulus a fifth too high. The moduli are Voigt's averages, an upper bound. Neighbours are counted within 1.32 times the cation's usual distance to its three nearest anions, and their means are over the cations. The mean bond length averages each kind of bond's median. The formation energy is from the elements' crystals and molecules, whose runs had their own cutoff and k-meshes, with no correction. The electrons' responses are plain r²SCAN's. The spectrum is of independent electrons on a finer mesh, with the empty bands raised by HSE06's shift. Tauc's line is fitted where α is 30,000 to 200,000 per cm, and no gap is given where it ends well below the cells' lowest transitions. The index is at 633 nm, from ε∞ in a finite field, with that spectrum's dispersion.", "check_against_measurements": {"summary": "Against measurements on dense films and bulk glasses of oxides and oxynitrides, this method's mean error, and its root-mean-square error in a change, were: density 1% low and 5% (45 cases); Young's modulus 18% low and 21% (29 cases); index 1% high and 3% (34 cases); dielectric constant κ 3% low and 37% (76 cases); Tauc gap 13% low and 23% (31 cases, and 1 with no value). Over amorphous materials of all sorts, they were 1% high and 2% for 50 bond lengths, and 1% high and 13% for 53 coordination numbers. No formation energy or thermal conductivity was compared.", "properties": {"density": {"bar": "met", "least_change_taken_as_resolved": "12%"}, "Young's modulus": {"bar": "missed, with an error in a change of 21% (23% among films), against a bar of 11% and 64% for predicting no change", "least_change_taken_as_resolved": "26%"}, "refractive index": {"bar": "missed, with an error in a change of 4.1% among films, against a bar of 3.5% and 19% for predicting no change", "least_change_taken_as_resolved": "7%"}, "dielectric constant κ": {"bar": "missed, with an error in a change of 37% (45% among films), against a bar of 15% and 90% for predicting no change", "least_change_taken_as_resolved": "45%"}, "Tauc gap": {"bar": "missed, with an error in a change of 23%, against a bar of 9% and 39% for predicting no change", "least_change_taken_as_resolved": "26%"}, "mean bond length": {"bar": "missed, with an error in a change of 2.7% among films, against a bar of 2% and 22% for predicting no change", "least_change_taken_as_resolved": "4%"}, "mean coordination number": {"bar": "missed, with an error in a change of 13% (15% among films), against a bar of 10% and 69% for predicting no change", "least_change_taken_as_resolved": "17%"}}}, "atoms_in_the_cell": {"Al": 26, "O": 60, "Si": 3, "Y": 10}, "density_g_per_cm3": 3.638, "youngs_modulus_gpa": 127.497, "mean_coordination": 4.949, "mean_bond_length_angstrom": 1.964, "formation_energy_ev_per_atom": -3.389, "static_dielectric_constant": 10.569, "refractive_index": 1.734, "tauc_gap_ev": 6.123, "bulk_modulus_gpa": 109.083, "shear_modulus_gpa": 48.842, "electronic_dielectric_constant": 2.955, "hse06_gap_between_levels_at_gamma_ev": 5.652, "failures": [], "structure_from_the_learned_potential": {"cubic_cell_side_angstrom": 10.638, "positions_angstrom": {"Al": [[7.318, 0.78, 5.386], [5.709, 7.75, 2.425], [3.652, 4.182, 6.992], [10.062, 3.03, 9.601], [3.059, 6.634, 1.202], [5.207, 9.896, 4.73], [1.169, 7.92, 5.512], [4.933, 2.488, 4.43], [3.964, 0.168, 8.107], [7.28, 4.103, 9.708], [1.044, 5.571, 9.685], [5.857, 9.267, 7.388], [2.609, 1.46, 1.069], [8.522, 5.004, 5.192], [8.357, 6.748, 3.121], [6.621, 3.546, 6.798], [8.692, 1.285, 1.1], [0.788, 5.137, 6.361], [8.448, 8.87, 1.502], [7.295, 6.607, 7.901], [2.026, 2.109, 8.664], [8.714, 6.09, 0.002], [3.171, 9.589, 2.234], [1.909, 2.854, 4.753], [10.468, 7.475, 8.227], [4.741, 2.929, 9.549]], "O": [[1.69, 4.135, 3.57], [1.186, 5.886, 7.927], [3.6, 9.886, 3.906], [9.13, 2.35, 2.47], [0.59, 9.36, 4.706], [8.064, 6.716, 4.963], [8.922, 9.234, 10.215], [0.595, 4.095, 10.5], [8.952, 0.48, 4.904], [1.941, 1.127, 10.116], [4.02, 8.06, 1.701], [10.421, 7.462, 6.461], [1.793, 6.374, 2.384], [4.408, 9.228, 8.755], [4.181, 5.364, 1.431], [9.94, 4.293, 5.982], [3.316, 1.895, 4.59], [6.887, 9.767, 5.912], [7.159, 3.927, 4.713], [10.107, 6.401, 9.638], [5.874, 3.749, 0.298], [5.152, 3.296, 2.829], [7.349, 5.205, 6.821], [4.79, 1.218, 9.211], [5.994, 3.632, 8.494], [2.439, 6.477, 10.224], [5.602, 8.267, 4.125], [6.019, 7.552, 7.176], [1.345, 6.242, 4.976], [9.383, 10.439, 7.777], [8.611, 3.417, 8.758], [4.602, 10.296, 6.474], [3.621, 2.889, 0.587], [8.68, 8.518, 3.294], [6.649, 8.865, 1.399], [5.903, 0.968, 4.355], [8.576, 7.937, 8.011], [8.506, 4.411, 0.564], [6.89, 9.883, 8.706], [3.285, 3.389, 8.571], [1.501, 9.807, 1.731], [9.36, 10.393, 1.657], [0.457, 2.642, 8.221], [9.869, 1.558, 10.495], [2.487, 0.854, 7.544], [4.977, 3.441, 5.995], [0.984, 8.597, 8.915], [8.85, 7.12, 1.355], [3.917, 0.276, 1.337], [2.535, 8.483, 6.374], [4.06, 5.843, 7.081], [6.635, 6.238, 2.711], [7.022, 1.324, 0.787], [9.159, 5.102, 3.323], [7.463, 2.019, 6.582], [7.325, 5.952, 9.529], [1.325, 1.915, 2.202], [2.094, 3.918, 6.173], [0.735, 1.622, 5.142], [3.816, 5.756, 4.157]], "Si": [[2.294, 5.657, 3.749], [4.635, 3.868, 1.397], [8.459, 9.494, 8.692]], "Y": [[0.417, 10.14, 10.438], [0.079, 3.814, 2.035], [8.905, 8.815, 5.426], [5.621, 6.28, 5.251], [9.69, 1.928, 6.701], [5.723, 10.455, 0.1], [7.406, 3.833, 2.511], [10.62, 0.394, 3.301], [3.09, 7.481, 8.202], [2.365, 10.6, 5.554]]}}, "structure_relaxed_by_dft": {"cubic_cell_side_angstrom": 10.635, "positions_angstrom": {"Al": [[7.31, 0.776, 5.384], [5.712, 7.752, 2.422], [3.652, 4.173, 6.981], [10.062, 3.042, 9.595], [3.064, 6.642, 1.198], [5.2, 9.89, 4.733], [1.17, 7.913, 5.516], [4.919, 2.48, 4.418], [3.954, 0.166, 8.108], [7.28, 4.09, 9.697], [1.061, 5.573, 9.679], [5.854, 9.268, 7.394], [2.612, 1.474, 1.067], [8.526, 5.013, 5.199], [8.368, 6.755, 3.125], [6.622, 3.549, 6.773], [8.672, 1.294, 1.101], [0.795, 5.138, 6.361], [8.45, 8.867, 1.491], [7.293, 6.607, 7.903], [2.026, 2.11, 8.663], [8.718, 6.083, 0.001], [3.16, 9.58, 2.238], [1.894, 2.849, 4.747], [10.469, 7.475, 8.229], [4.746, 2.932, 9.537]], "O": [[1.674, 4.128, 3.561], [1.204, 5.882, 7.923], [3.595, 9.874, 3.907], [9.097, 2.348, 2.483], [0.583, 9.355, 4.721], [8.068, 6.722, 4.964], [8.921, 9.219, 10.22], [0.607, 4.099, 10.493], [8.942, 0.468, 4.903], [1.945, 1.126, 10.113], [4.026, 8.063, 1.704], [10.422, 7.448, 6.468], [1.796, 6.375, 2.374], [4.407, 9.229, 8.758], [4.188, 5.371, 1.417], [9.941, 4.3, 5.988], [3.305, 1.892, 4.576], [6.876, 9.764, 5.915], [7.161, 3.929, 4.728], [10.108, 6.386, 9.624], [5.879, 3.761, 0.289], [5.158, 3.295, 2.827], [7.35, 5.211, 6.82], [4.785, 1.219, 9.208], [5.996, 3.628, 8.477], [2.452, 6.483, 10.215], [5.598, 8.267, 4.122], [6.011, 7.55, 7.189], [1.346, 6.237, 4.974], [9.381, 10.445, 7.783], [8.611, 3.413, 8.745], [4.595, 10.292, 6.475], [3.63, 2.89, 0.583], [8.685, 8.528, 3.291], [6.649, 8.863, 1.392], [5.892, 0.964, 4.356], [8.572, 7.938, 8.006], [8.515, 4.401, 0.561], [6.888, 9.877, 8.71], [3.287, 3.386, 8.561], [1.487, 9.77, 1.742], [9.34, 10.399, 1.647], [0.458, 2.647, 8.217], [9.871, 1.591, 10.518], [2.484, 0.859, 7.54], [4.97, 3.428, 5.985], [0.974, 8.605, 8.927], [8.854, 7.113, 1.356], [3.902, 0.272, 1.339], [2.539, 8.47, 6.379], [4.069, 5.832, 7.068], [6.641, 6.246, 2.713], [7.006, 1.33, 0.763], [9.16, 5.105, 3.331], [7.455, 2.015, 6.578], [7.328, 5.944, 9.527], [1.318, 1.903, 2.195], [2.095, 3.916, 6.161], [0.721, 1.619, 5.135], [3.812, 5.744, 4.145]], "Si": [[2.286, 5.648, 3.74], [4.642, 3.873, 1.393], [8.458, 9.493, 8.697]], "Y": [[0.424, 10.135, 10.45], [0.066, 3.782, 2.021], [8.904, 8.812, 5.43], [5.612, 6.282, 5.249], [9.679, 1.929, 6.707], [5.71, 10.447, 0.095], [7.409, 3.851, 2.523], [10.596, 0.374, 3.302], [3.116, 7.466, 8.2], [2.355, 10.595, 5.556]]}}, "run_times": ["melt and quench on the learned potential PET-MAD-S 1.6 (with VASP's single points, to correct its pressure), 6 runs (96 to 99 atoms): 5,171 to 6,108 s each on 4 vCPUs (AMD EPYC).", "r²SCAN+rVV10 relaxation in VASP, 6 runs (96 to 99 atoms): 289 to 418 s each on 16 vCPUs (AMD EPYC, Intel Xeon).", "r²SCAN response to a field in VASP, 4 runs (96 to 99 atoms): 794 to 1,139 s each on 16 vCPUs (AMD EPYC, Intel Xeon).", "r²SCAN+rVV10 force constants in VASP, 4 runs (96 to 99 atoms): 323 to 560 s each on 16 vCPUs (AMD EPYC, Intel Xeon).", "r²SCAN+rVV10 elastic constants in VASP, 6 runs (96 to 99 atoms): 677 to 1,140 s each on 16 vCPUs (AMD EPYC, Intel Xeon).", "HSE06 levels in VASP, 4 runs (96 to 99 atoms): 111 to 162 s each on 16 vCPUs (AMD EPYC, Intel Xeon).", "r²SCAN optical spectrum in VASP, 4 runs (96 to 99 atoms): 536 to 755 s each on 16 vCPUs (AMD EPYC, Intel Xeon)."]}